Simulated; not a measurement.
{"material": "PbSn₀.₅Ti₀.₅O₃/BaHf₀.₇₅Sn₀.₂₅O₃ on Sr₀.₅Pb₀.₅ZrO₃(001)", "family": "junctions of perovskite oxides", "design": {"substrate": "Sr0.5Pb0.5ZrO3", "face": "001", "first": "PbSn0.5Ti0.5O3", "second": "BaHf0.75Sn0.25O3"}, "junction": "PbSn₀.₅Ti₀.₅O₃/BaHf₀.₇₅Sn₀.₂₅O₃ on Sr₀.₅Pb₀.₅ZrO₃(001)", "structure": "perovskite", "substrate": "Sr₀.₅Pb₀.₅ZrO₃", "face": "(001)", "method": {"program": "dft", "version": "0.2.0 for most permittivities and relaxations of superlattices", "settings": "PAW at 520 eV. Each layer is relaxed in r²SCAN as a strained bulk crystal. Its band edges are those of a dielectric-dependent hybrid, which is PBE0 with its share of exact exchange set once to the inverse of the layer's electronic permittivity in r²SCAN. r²SCAN adds the shifts from a finer k-mesh and from spin–orbit coupling. The potentials at the atoms of an r²SCAN superlattice line up the two layers, whose middles are held while the interfaces relax, and the barriers are the mean of its two interfaces'."}, "check_against_measurements": {"summary": "The barrier for holes was compared with five measured junctions (Schafranek et al., 2011; Treske et al., 2015; Baniecki et al., 2017; Kim et al., 2019; Hoffmann et al., 2026), which are too few for a verdict. Two of the five are photoemission values that their authors think 0.3 and 0.4 eV too small, and two more junctions were left out since laboratories disagree. Its mean error was 0.58 eV in a value, more than the measured values' mean size of 0.34 eV, and 0.43 eV in a change between two junctions, which beats predicting no change (0.73 eV) only through one of the five. Two barriers calculated as 1.1 eV were measured as 0.16 and 0.30 eV, and one calculated as −0.54 eV as 0.15 eV. HSE06, which hadn't been chosen beforehand, did better on the same five, with 0.37 eV in a value and 0.16 eV in a change. The barrier for electrons did worse than predicting no change, with a mean error of 1.2 eV on six junctions, whose values were derived from valence offsets and gaps, or from tunnelling fits that their authors call underestimates (Kim et al., 2017 and 2019; Cho et al., 2021). Alloys and the gaps are unchecked.", "properties": {"barrier for holes": {"bar": "missed, with too few cases, an error in a change of 0.43 eV, against a bar of 0.35 and 0.73 for predicting no change, and an error in a value of 0.58 eV, against a bar of 0.17", "least_change_taken_as_resolved": "0.75 eV"}}, "failed": {"barrier for electrons": "an error in a change of 0.83 eV, against a bar of 0.13 and 0.27 for predicting no change"}}, "warnings": "An alloy is one small ordered cell, the interfaces are undoped, and the atoms don't vibrate. Whether a layer could be grown, or would relax its strain, separate or take another structure, is untested. Each bulk layer keeps a centre of inversion, so a ferroelectric is calculated unpolarised. The superlattice's free planes can polarise. In five junctions with a titanate, barring their moves in the plane changed the r²SCAN line-up by up to 0.05 eV. Relaxed in the DFT code's r²SCAN, eleven alloys' lattice constants lay from 0.1% below to 0.8% above the interpolated ones, so an alloy's strains can be out by that much. Two B cations in equal amounts are in rock-salt order, whose gap may be far from a random alloy's. The layers share an AO plane at one interface and a BO₂ plane at the other, and the barriers are the mean of the two. Those planes leave no charge even where the cations' valences differ, so any electron gas is left out.", "definitions": "The barrier for electrons is the second layer's conduction edge less the first's, and that for holes is the first's valence edge less the second's. Of the four methods, the last is the result, and the only one that the check against measurements speaks of. The substrate only sets the lattice in the plane. Strain is positive under tension, against a lattice that in an alloy is interpolated linearly between calculated ones.", "barriers_from_the_first_layer_into_the_second_eV": {"r²SCAN": {"electrons": 1.613, "holes": 0.451}, "HSE06": {"electrons": 1.693, "holes": 0.718}, "dielectric-dependent hybrid": {"electrons": 1.928, "holes": 1.078}, "that hybrid with spin–orbit coupling": {"electrons": 2.069, "holes": 1.069}}, "calculated_alignment": "straddling (type I)", "layers": [{"material": "PbSn₀.₅Ti₀.₅O₃", "is_an_ordered_model_of_an_alloy": true, "strains_along_the_cell_vectors_in_the_plane_percent": [2.95, 2.95], "principal_strains_in_the_plane_percent": [2.95, 2.95], "strain_along_the_growth_percent": -2.57, "mean_bonds_A": {"Sn–O": 2.088, "Ti–O": 1.997}, "mean_B_O_B_angles_degrees": {"in the plane": 165.5, "across the plane": 162.7}, "electronic_permittivity_r2scan": 6.37, "share_of_exact_exchange": 0.157, "orbitals_of_the_edges_r2scan": {"valence": {"O 2p": 0.723, "Sn 5p": 0.009, "Pb 6s": 0.262}, "conduction": {"O 2s": 0.195, "O 2p": 0.043, "Sn 5s": 0.124, "Ti 4s": 0.009, "Ti 3d": 0.336, "Pb 6p": 0.292}}, "gap_eV": {"r²SCAN": 2.404, "HSE06": 3.071, "dielectric-dependent hybrid": 3.08, "that hybrid with spin–orbit coupling": 2.917}, "structure_before_relaxing_A": {"symbols": ["O", "O", "O", "O", "O", "O", "O", "O", "O", "O", "O", "O", "Sn", "Ti", "Ti", "Sn", "Pb", "Pb", "Pb", "Pb"], "cell": [[5.829, 0.0, 0.0], [0.0, 5.829, 0.0], [0.0, 0.0, 7.868561]], "positions": [[1.311525, 1.602975, -0.196721], [4.226025, 1.311525, 0.196721], [1.602975, 4.517475, -0.196721], [4.517475, 4.226025, 0.196721], [0.29144, 0.0, 1.96714], [2.62306, 2.9145, 1.96714], [1.311525, 1.602975, 4.131001], [4.226025, 1.311525, 3.73756], [1.602975, 4.517475, 4.131001], [4.517475, 4.226025, 3.73756], [-0.29144, 0.0, 5.901421], [3.20594, 2.9145, 5.901421], [0.0, 0.0, 0.0], [2.9145, 2.9145, 0.0], [0.0, 0.0, 3.93428], [2.9145, 2.9145, 3.93428], [2.9145, 0.0, 1.96714], [0.0, 2.9145, 1.96714], [2.9145, 0.0, 5.901421], [0.0, 2.9145, 5.901421]]}, "structure_after_relaxing_A": {"symbols": ["O", "O", "O", "O", "O", "O", "O", "O", "O", "O", "O", "O", "Sn", "Ti", "Ti", "Sn", "Pb", "Pb", "Pb", "Pb"], "cell": [[5.829, 0.0, 0.0], [0.0, 5.829, 0.0], [-0.060607, 0.0, 7.8011]], "positions": [[1.429067, 1.482734, 7.539381], [4.336295, 1.47973, 0.261874], [1.432098, 4.34927, 7.539226], [4.339326, 4.346266, 0.261719], [0.281089, 0.000839, 2.009732], [2.603107, 2.915339, 1.890818], [1.391492, 1.43477, 4.162424], [4.37387, 1.431766, 3.638831], [1.394523, 4.397234, 4.162269], [4.376901, 4.39423, 3.638676], [5.487304, -0.000839, 5.791368], [3.165286, 2.913661, 5.910282], [0.0, 0.0, -0.0], [2.9145, 2.9145, -0.0], [-0.030303, 0.0, 3.90055], [2.884197, 2.9145, 3.90055], [3.007688, -0.001788, 1.94379], [-0.123492, 2.912712, 1.95676], [2.760705, 0.001788, 5.85731], [0.062885, 2.916288, 5.84434]]}}, {"material": "BaHf₀.₇₅Sn₀.₂₅O₃", "is_an_ordered_model_of_an_alloy": true, "strains_along_the_cell_vectors_in_the_plane_percent": [-1.05, -1.05], "principal_strains_in_the_plane_percent": [-1.05, -1.05], "strain_along_the_growth_percent": 0.57, "mean_bonds_A": {"Hf–O": 2.074, "Sn–O": 2.066}, "mean_B_O_B_angles_degrees": {"in the plane": 179.7, "across the plane": 180.0}, "electronic_permittivity_r2scan": 4.27, "share_of_exact_exchange": 0.234, "orbitals_of_the_edges_r2scan": {"valence": {"O 2p": 1.0}, "conduction": {"Hf 5d": 0.996}}, "gap_eV": {"r²SCAN": 4.469, "HSE06": 5.482, "dielectric-dependent hybrid": 6.087, "that hybrid with spin–orbit coupling": 6.054}, "structure_before_relaxing_A": {"symbols": ["O", "O", "O", "O", "O", "O", "O", "O", "O", "O", "O", "O", "Hf", "Hf", "Hf", "Sn", "Ba", "Ba", "Ba", "Ba"], "cell": [[5.829, 0.0, 0.0], [0.0, 5.829, 0.0], [0.0, 0.0, 8.384055]], "positions": [[1.311525, 1.602975, -0.209605], [4.226025, 1.311525, 0.209605], [1.602975, 4.517475, -0.209605], [4.517475, 4.226025, 0.209605], [0.291445, 0.0, 2.096014], [2.623055, 2.9145, 2.096014], [1.311525, 1.602975, 4.401632], [4.226025, 1.311525, 3.982423], [1.602975, 4.517475, 4.401632], [4.517475, 4.226025, 3.982423], [-0.291445, 0.0, 6.288041], [3.205945, 2.9145, 6.288041], [0.0, 0.0, 0.0], [2.9145, 2.9145, 0.0], [0.0, 0.0, 4.192027], [2.9145, 2.9145, 4.192027], [2.9145, 0.0, 2.096014], [0.0, 2.9145, 2.096014], [2.9145, 0.0, 6.288041], [0.0, 2.9145, 6.288041]]}, "structure_after_relaxing_A": {"symbols": ["O", "O", "O", "O", "O", "O", "O", "O", "O", "O", "O", "O", "Hf", "Hf", "Hf", "Sn", "Ba", "Ba", "Ba", "Ba"], "cell": [[5.829, 0.0, 0.0], [0.0, 5.829, 0.0], [6.4e-05, -4.4e-05, 8.378786]], "positions": [[1.451751, 1.462913, 8.378191], [4.366061, 1.451724, 0.000578], [1.463003, 4.377232, 8.378208], [4.377313, 4.366044, 0.000595], [0.000763, -3.8e-05, 2.098044], [2.91384, 2.914431, 2.099549], [1.463731, 1.459758, 4.189968], [4.369221, 1.463645, 4.188843], [1.459843, 4.365312, 4.189943], [4.365333, 4.369199, 4.188818], [5.828301, -6e-06, 6.280742], [2.915224, 2.914525, 6.279237], [0.0, -0.0, -0.0], [2.9145, 2.9145, -0.0], [3.2e-05, -2.2e-05, 4.189393], [2.914532, 2.914478, 4.189393], [2.914555, 3e-05, 2.101125], [4.2e-05, 2.914532, 2.101067], [2.914509, -7.4e-05, 6.277661], [2.2e-05, 2.914425, 6.277719]]}}], "superlattice": {"thicknesses_A": {"BaHf₀.₇₅Sn₀.₂₅O₃": 23.0, "PbSn₀.₅Ti₀.₅O₃": 25.4}, "atoms_held": [1, 3, 6, 8, 11, 14, 17, 20, 23, 26, 29, 31, 34, 36, 39, 42, 45, 48, 51, 53, 56, 59, 63, 66, 70, 73, 76, 79, 82, 85, 89, 92, 95, 98, 102, 105, 108, 111, 115, 118], "structure_before_relaxing_A": {"symbols": ["O", "O", "O", "O", "O", "O", "O", "O", "O", "O", "O", "O", "O", "O", "O", "O", "O", "O", "O", "O", "O", "O", "O", "O", "O", "O", "O", "O", "O", "O", "O", "O", "O", "Hf", "Hf", "Hf", "Hf", "Hf", "Hf", "Hf", "Hf", "Sn", "Sn", "Sn", "Ba", "Ba", "Ba", "Ba", "Ba", "Ba", "Ba", "Ba", "Ba", "Ba", "Ba", "O", "O", "O", "O", "O", "O", "O", "O", "O", "O", "O", "O", "O", "O", "O", "O", "O", "O", "O", "O", "O", "O", "O", "O", "O", "O", "O", "O", "O", "O", "O", "O", "O", "O", "O", "O", "O", "O", "O", "Sn", "Sn", "Sn", "Ti", "Ti", "Ti", "Ti", "Ti", "Ti", "Ti", "Sn", "Sn", "Sn", "Pb", "Pb", "Pb", "Pb", "Pb", "Pb", "Pb", "Pb", "Pb", "Pb", "Pb", "Pb", "Pb"], "cell": [[5.829, 0.0, 0.0], [0.0, 5.829, 0.0], [-0.196797, -0.000121, 48.395236]], "positions": [[1.25489, 1.462836, 48.394642], [1.451751, 1.462913, 8.378191], [1.451815, 1.462869, 16.756977], [4.366125, 1.45168, 8.379364], [4.366189, 1.451636, 16.75815], [1.266142, 4.377155, 48.394658], [1.463003, 4.377232, 8.378208], [1.463067, 4.377188, 16.756994], [4.377377, 4.366, 8.379381], [4.377441, 4.365956, 16.758167], [0.000763, 5.828962, 2.098044], [0.000827, 5.828918, 10.47683], [0.000891, 5.828874, 18.855616], [2.91384, 2.914431, 2.099549], [2.913904, 2.914387, 10.478335], [2.913968, 2.914343, 18.857121], [1.463731, 1.459758, 4.189968], [1.463795, 1.459714, 12.568754], [1.463859, 1.45967, 20.94754], [4.369221, 1.463645, 4.188843], [4.369285, 1.463601, 12.567629], [4.369349, 1.463557, 20.946415], [1.459843, 4.365312, 4.189943], [1.459907, 4.365268, 12.568729], [1.459971, 4.365224, 20.947515], [4.365333, 4.369199, 4.188818], [4.365397, 4.369155, 12.567604], [4.365461, 4.369111, 20.94639], [-0.000699, -6e-06, 6.280742], [-0.000635, 5.82895, 14.659528], [2.915224, 2.914525, 6.279237], [2.915288, 2.914481, 14.658023], [2.915352, 2.914437, 23.036809], [0.0, -0.0, -0.0], [6.4e-05, 5.828956, 8.378786], [0.000128, 5.828912, 16.757572], [2.914564, 2.914456, 8.378786], [2.914628, 2.914412, 16.757572], [3.2e-05, 5.828978, 4.189393], [9.6e-05, 5.828934, 12.568179], [0.00016, 5.82889, 20.946965], [2.914532, 2.914478, 4.189393], [2.914596, 2.914434, 12.568179], [2.91466, 2.91439, 20.946965], [2.914555, 3e-05, 2.101125], [2.914619, -1.4e-05, 10.479911], [2.914683, 5.828942, 18.858697], [4.2e-05, 2.914532, 2.101067], [0.000106, 2.914488, 10.479853], [0.00017, 2.914444, 18.858639], [2.914509, 5.828926, 6.277661], [2.914573, 5.828882, 14.656447], [2.2e-05, 2.914425, 6.277719], [8.6e-05, 2.914381, 14.656505], [0.00015, 2.914337, 23.035291], [1.474698, 1.482613, 24.730218], [1.414091, 1.482613, 32.531318], [1.353484, 1.482613, 40.332418], [4.321319, 1.479609, 25.25381], [4.260712, 1.479609, 33.05491], [4.200105, 1.479609, 40.85601], [4.336295, 1.47973, 0.261874], [1.477729, 4.349149, 24.730062], [1.417122, 4.349149, 32.531162], [1.356515, 4.349149, 40.332262], [4.32435, 4.346145, 25.253655], [4.263743, 4.346145, 33.054756], [4.203136, 4.346145, 40.855856], [4.339326, 4.346266, 0.261719], [0.266113, 0.000718, 27.001668], [0.205506, 0.000718, 34.802768], [0.144899, 0.000718, 42.603868], [2.588131, 2.915218, 26.882754], [2.527524, 2.915218, 34.683854], [2.466917, 2.915218, 42.484954], [1.376516, 1.434649, 29.15436], [1.315909, 1.434649, 36.95546], [1.255302, 1.434649, 44.75656], [4.358894, 1.431645, 28.630767], [4.298287, 1.431645, 36.431867], [4.23768, 1.431645, 44.232968], [1.379547, 4.397113, 29.154206], [1.31894, 4.397113, 36.955306], [1.258333, 4.397113, 44.756405], [4.361925, 4.394109, 28.630612], [4.301318, 4.394109, 36.431712], [4.240711, 4.394109, 44.232812], [5.532935, 5.82804, 22.982204], [5.472328, 5.82804, 30.783304], [5.411721, 5.82804, 38.584405], [5.351114, 5.82804, 46.385504], [3.15031, 2.91354, 30.902218], [3.089703, 2.91354, 38.703318], [3.029096, 2.91354, 46.504418], [-0.014976, 5.828879, 24.991936], [-0.075583, 5.828879, 32.793036], [-0.13619, 5.828879, 40.594137], [2.899524, 2.914379, 24.991936], [2.838917, 2.914379, 32.793036], [2.77831, 2.914379, 40.594137], [2.9145, 2.9145, 0.0], [-0.045279, 5.828879, 28.892486], [-0.105886, 5.828879, 36.693586], [-0.166493, 5.828879, 44.494686], [2.869221, 2.914379, 28.892486], [2.808614, 2.914379, 36.693586], [2.748007, 2.914379, 44.494686], [2.992712, 5.827091, 26.935726], [2.932105, 5.827091, 34.736826], [2.871498, 5.827091, 42.537926], [5.690532, 2.912591, 26.948696], [5.629925, 2.912591, 34.749796], [5.569318, 2.912591, 42.550896], [2.806336, 0.001667, 23.048146], [2.745729, 0.001667, 30.849246], [2.685122, 0.001667, 38.650346], [2.624515, 0.001667, 46.451446], [0.047909, 2.916167, 30.836276], [-0.012698, 2.916167, 38.637376], [-0.073305, 2.916167, 46.438476]]}, "structure_after_relaxing_A": {"symbols": ["O", "O", "O", "O", "O", "O", "O", "O", "O", "O", "O", "O", "O", "O", "O", "O", "O", "O", "O", "O", "O", "O", "O", "O", "O", "O", "O", "O", "O", "O", "O", "O", "O", "Hf", "Hf", "Hf", "Hf", "Hf", "Hf", "Hf", "Hf", "Sn", "Sn", "Sn", "Ba", "Ba", "Ba", "Ba", "Ba", "Ba", "Ba", "Ba", "Ba", "Ba", "Ba", "O", "O", "O", "O", "O", "O", "O", "O", "O", "O", "O", "O", "O", "O", "O", "O", "O", "O", "O", "O", "O", "O", "O", "O", "O", "O", "O", "O", "O", "O", "O", "O", "O", "O", "O", "O", "O", "O", "O", "Sn", "Sn", "Sn", "Ti", "Ti", "Ti", "Ti", "Ti", "Ti", "Ti", "Sn", "Sn", "Sn", "Pb", "Pb", "Pb", "Pb", "Pb", "Pb", "Pb", "Pb", "Pb", "Pb", "Pb", "Pb", "Pb"], "cell": [[5.829, 0.0, 0.0], [0.0, 5.829, 0.0], [-0.196797, -0.000121, 48.395236]], "positions": [[1.266325, 1.514116, 48.517866], [1.451751, 1.462913, 8.378191], [1.438032, 1.468681, 16.724472], [4.366125, 1.45168, 8.379364], [4.352228, 1.436509, 16.75257], [1.234822, 4.310404, 48.493162], [1.463003, 4.377232, 8.378208], [1.469105, 4.383564, 16.742278], [4.377377, 4.366, 8.379381], [4.385459, 4.351409, 16.775061], [-0.003679, 5.82208, 2.133933], [0.000827, 5.828918, 10.47683], [0.03583, 5.851734, 18.845392], [2.935729, 2.918877, 2.086574], [2.913904, 2.914387, 10.478335], [2.866507, 2.880044, 18.837906], [1.478922, 1.464524, 4.198449], [1.463795, 1.459714, 12.568754], [1.504301, 1.409977, 21.012821], [4.380581, 1.461429, 4.206976], [4.369285, 1.463601, 12.567629], [4.390242, 1.481974, 20.884383], [1.481589, 4.367358, 4.200312], [1.459907, 4.365268, 12.568729], [1.413932, 4.305816, 20.913963], [4.382691, 4.365711, 4.211807], [4.365397, 4.369155, 12.567604], [4.363175, 4.347484, 20.841552], [0.010772, 0.001231, 6.289902], [-0.000635, 5.82895, 14.659528], [2.920629, 2.913455, 6.285371], [2.915288, 2.914481, 14.658023], [2.980414, 2.769549, 23.025545], [0.105137, 0.022992, 0.081135], [6.4e-05, 5.828956, 8.378786], [-7.6e-05, 5.826868, 16.748739], [2.914564, 2.914456, 8.378786], [2.908074, 2.908784, 16.749006], [0.01578, 5.829786, 4.211377], [9.6e-05, 5.828934, 12.568179], [-0.025565, 5.800725, 20.92066], [2.934296, 2.914027, 4.199632], [2.914596, 2.914434, 12.568179], [2.910982, 2.927272, 20.913436], [2.953977, -0.007912, 2.096669], [2.914619, -1.4e-05, 10.479911], [2.905513, 5.825023, 18.859638], [0.060693, 2.921951, 2.120862], [0.000106, 2.914488, 10.479853], [-0.006953, 2.903651, 18.83311], [2.922837, 5.828787, 6.28324], [2.914573, 5.828882, 14.656447], [0.008479, 2.914705, 6.285862], [8.6e-05, 2.914381, 14.656505], [-0.03545, 2.90114, 22.975686], [1.553961, 1.351331, 24.862317], [1.414091, 1.482613, 32.531318], [1.327683, 1.472229, 40.370054], [4.382329, 1.444103, 25.115222], [4.260712, 1.479609, 33.05491], [4.202883, 1.498683, 40.770569], [4.327254, 1.496743, 0.127462], [1.465864, 4.282345, 24.884276], [1.417122, 4.349149, 32.531162], [1.212688, 4.267901, 40.451261], [4.318166, 4.28919, 25.044131], [4.263743, 4.346145, 33.054756], [4.127198, 4.370684, 40.752272], [4.305674, 4.338814, 0.117454], [0.227545, 0.108495, 26.998636], [0.205506, 0.000718, 34.802768], [-0.187017, -0.104365, 42.608686], [2.742403, 2.795307, 26.875958], [2.527524, 2.915218, 34.683854], [2.519998, 2.906553, 42.514769], [1.435428, 1.492455, 29.093707], [1.315909, 1.434649, 36.95546], [1.249917, 1.391645, 44.584119], [4.414202, 1.506307, 28.68026], [4.298287, 1.431645, 36.431867], [4.153392, 1.317666, 44.484377], [1.394529, 4.45267, 29.096887], [1.31894, 4.397113, 36.955306], [1.165319, 4.318642, 44.575679], [4.386031, 4.418376, 28.720456], [4.301318, 4.394109, 36.431712], [4.074357, 4.443392, 44.491017], [5.777865, 5.788195, 22.982852], [5.537922, 5.954116, 30.779481], [5.411721, 5.82804, 38.584405], [5.510087, 5.765775, 46.426521], [3.157995, 2.942393, 30.909631], [3.089703, 2.91354, 38.703318], [2.616762, 2.931059, 46.557778], [-0.03088, 5.780951, 24.990265], [-0.075583, 5.828879, 32.793036], [-0.113523, 5.850874, 40.578752], [2.869963, 3.089193, 24.965297], [2.838917, 2.914379, 32.793036], [2.944215, 2.886676, 40.596728], [3.068591, 2.896305, 0.134428], [-0.114333, 5.686857, 28.897955], [-0.105886, 5.828879, 36.693586], [0.022903, 5.857881, 44.531942], [2.871907, 2.957631, 28.905956], [2.808614, 2.914379, 36.693586], [2.823951, 2.858554, 44.53052], [2.783983, 6.136817, 26.864843], [2.932105, 5.827091, 34.736826], [3.111806, 5.781319, 42.653311], [5.663924, 2.648895, 26.974215], [5.629925, 2.912591, 34.749796], [5.97526, 3.086158, 42.472288], [2.797205, 0.333056, 23.041008], [2.678495, -0.006486, 30.852357], [2.685122, 0.001667, 38.650346], [3.101402, -0.09679, 46.364633], [-0.001369, 2.713981, 30.801925], [-0.012698, 2.916167, 38.637376], [0.211012, 3.002923, 46.607929]]}}, "run_times": ["r²SCAN relaxation of a strained layer in the DFT code, 4 runs (20 atoms): 25 to 110 s each on 16 vCPUs (AMD EPYC, Intel Xeon).", "r²SCAN bands and permittivity of a strained layer in the DFT code, 2 runs (20 atoms): 113 to 330 s each on 16 vCPUs (AMD EPYC, Intel Xeon).", "r²SCAN, HSE06, dielectric-dependent hybrid and spin–orbit levels of a strained layer in the DFT code, 2 runs (20 atoms): 138 to 455 s each on 16 vCPUs (AMD EPYC, Intel Xeon).", "r²SCAN relaxation of the superlattice (120 atoms): 585 s on 16 vCPUs (Intel Xeon)."]}